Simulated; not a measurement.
{"formula": "Bi2CuO4", "space_group": "I4cm", "property": "orbital make-up of the electronic states", "method": {"name": "r²SCAN+U (U = 3 eV on Cu), with Löwdin's projections of the states", "program": "our DFT code", "known_error": "In our tests on eleven compounds of Cr to Ni, VASP's U, which acts on other orbitals than our DFT code's, gave the d states 1 to 9 points more of the valence edge, in one made the lowest empty state another band's, and moved the d states' centre up by up to 0.4 eV and the anion's p down by up to 0.6 in the five where those were compared, while another choice of orbitals often changes a share by 10 to 60% of itself."}, "notes": ["Our DFT code projects the states on free atoms' orbitals, made orthogonal by Löwdin's method, and our own script averages over energy, so counts and shares are approximate.", "A shell's centre is the mean energy of the middle 80% of its filled states, over all its element's atoms, and its marks are the means around their 10% and 90% points. Its count includes its share of the bonds, so a formally empty shell has one too.", "What a shell has below the lowest energy that is counted, as in the 2s bands of N, O and F, is left out, so its count can be short.", "Energies are from the valence-band top, and states are counted down to −12 eV, or −17 for Bi 6s. A shell may have gaps between its marks, so its centre is a mean and needn't be a level. Weight in a distant band can pull a mark far out, and the centre too.", "The U lowers the filled states of the shell that it acts on and raises the empty ones, so these figures depend on its size.", "The shares of the highest filled and the lowest empty state are means over any states that are degenerate with them. Those within 0.3 eV can differ, since a flatter band nearby can outweigh that state.", "The rest of the states lies in shells that aren't named, such as most elements' outer s, or in no orbital, as between the atoms. Most metals' empty p shells aren't projected on, so their neighbours' counts and shares take in part of that weight.", "These states are calculated without spin–orbit coupling, which would split Bi 6p.", "The remaining notes are on the crystal's structure and ground state.", "A real form can lie above another if it is made at high pressure or temperature. DFT can also misrank two forms, as r²SCAN puts rutile above anatase, and hcp Co above bcc.", "In our tests on ten oxides and oxychlorides of divalent Cu, the gap in r²SCAN with a U missed measured ones by 0.4 eV on average, and was from 1.0 too narrow to 0.4 too wide.", "r²SCAN+U can choose the wrong magnetic order, or give one to a crystal that really has none.", "Where Cu is beyond divalent, the gap and the moments can be false: r²SCAN with a U gave both to LaCuO₃, whose films are paramagnetic metals (Wang et al., arXiv:2504.07369, 2025)."], "caution": "The crystal's structure or ground state is in some doubt; see the notes after the results.", "values": {"filled_shells": {"Bi 6s": {"electrons_per_atom": 1.7, "centre_eV": -8.87, "lower_mark_eV": -10.4, "upper_mark_eV": -2.3}, "Bi 6p": {"electrons_per_atom": 1.5, "centre_eV": -3.51, "lower_mark_eV": -5.5, "upper_mark_eV": -1.3}, "Cu 3d": {"electrons_per_atom": 9.2, "centre_eV": -3.71, "lower_mark_eV": -5.5, "upper_mark_eV": -1.7}, "O 2p": {"electrons_per_atom": 5.0, "centre_eV": -2.86, "lower_mark_eV": -6.0, "upper_mark_eV": -1.0}}, "shares_within_0.3_eV_of_the_valence_band_top_percent": {"O 2p": 68, "Cu 3d": 21, "Bi 6p": 4, "Bi 6s": 2, "the rest": 4}, "shares_within_0.3_eV_of_the_conduction_band_bottom_percent": {"Cu 3d": 51, "O 2p": 30, "Bi 6p": 10, "Bi 6s": 1, "the rest": 7}, "shares_of_the_highest_filled_state_percent": {"O 2p": 73, "Cu 3d": 19, "Bi 6p": 3, "Bi 6s": 2, "the rest": 3}, "shares_of_the_lowest_empty_state_percent": {"Cu 3d": 54, "O 2p": 24, "Bi 6p": 12, "the rest": 10}}, "structure": {"cell": {"a": 8.874, "c": 5.526}, "sites": [["Bi", "8c", 0.1698, 0.6698, 0], ["Cu", "4a", 0, 0, 0.2051], ["O", "16d", 0.1122, 0.1865, 0.1893]], "relaxed_in": "r²SCAN+U (U = 3 eV on Cu)", "starting_structure": "a calculated one from the Alexandria database"}, "ground_state": {"method": "r²SCAN+U", "program": "our DFT code", "energy_above_hull_meV_per_atom": 91, "magnetic_order": "antiferromagnetic"}, "notes_on_the_results": {"notes": ["The remaining notes are on the crystal's structure and ground state.", "The crystal lies 91 meV per atom above another structure of this formula, a measured one (COD 1006031) in space group P4/ncc.", "The electrons with a U may settle in several states, and this is the lowest that a search found in this cell."]}, "run_times": {"this_property": ["Our DFT code, r²SCAN+U single point with density of states (14 atoms, 6×6×6 k-mesh, 12×12×12 k-mesh for the density of states, spin-polarised): 1.9 min on 16 vCPUs (AMD EPYC)."]}}